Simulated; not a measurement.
{"formula": "RuO2", "space_group": "P4_2/mnm", "property": "vacancy", "of": {"defect": "Ru vacancy", "charge": 0}, "method": {"name": "r²SCAN supercell, relaxed in a fixed cell", "program": "dft", "known_error": "In 25 pure metals the vacancy's energy was 0.3 eV from the measured one on average and up to 1.1 eV off; no alloy or metallic compound was checked, and of magnetic compounds only two oxides, whose O vacancies were 0.3 and 0.9 eV too high."}, "notes": ["It is in an antiferromagnetic supercell of 72 atoms that repeats every 9.3 Å.", "In the compound the chemical potential of Ru is at most its element's, and wherever it is lower, the vacancy costs less by as much.", "The remaining notes are on the crystal's structure and ground state.", "Without a U, r²SCAN can turn an insulating oxide or halide with moments into a metal.", "r²SCAN can give a metal moments that are too large, or that the real one lacks, and can choose the wrong order."], "caution": "The crystal's structure or ground state is in some doubt; see the notes after the results.", "structure": {"cell": {"a": 4.497, "c": 3.11}, "sites": [["Ru", "2a", 0, 0, 0], ["O", "4f", 0.3045, 0.3045, 0]], "relaxed_in": "r²SCAN", "starting_structure": "a measured one from the Crystallography Open Database"}, "values": {"formation_energy_with_its_atom_put_in_its_element_eV": 3.7, "the_same_with_no_atom_moved_eV": 6.0, "element_as": "hcp Ru (space group P6_3/mmc)", "change_of_net_moment_muB": 1.4}, "ground_state": {"method": "r²SCAN", "program": "dft", "energy_above_hull_meV_per_atom": 0, "magnetic_order": "antiferromagnetic"}, "notes_on_the_results": {"notes": ["Relaxing moves the nearest atoms: 6 O by 0.21 Å outwards on average.", "A learned potential (PET-OMat) gave DFT its first guess, and found no other low minimum by pushing the atoms around this vacancy.", "The remaining notes are on the crystal's structure and ground state.", "The ground state leaves out spin–orbit coupling, which is strong on Ru, and can change or remove the moments, and with them the order and any gap."]}, "run_times": {"this_property": ["The learned potential PET-OMat, relaxations of a supercell with a vacancy (71 atoms, 1 defect position): 33 s on 16 vCPUs (AMD EPYC).", "r²SCAN relaxation in a fixed cell, 2 runs (3×3×3 k-mesh, spin-polarised, 4 steps): 12 min (71 atoms) and 13 min (72 atoms) on 16 vCPUs.", "r²SCAN single point, 2 runs (spin-polarised): 1.7 min (71 atoms, 3×3×3 k-mesh) and 2.5 min (6 atoms, 2,520 k-points) on 16 vCPUs.", "r²SCAN single point (6 atoms, 324 k-points, spin-polarised): 18 s on 4 vCPUs (AMD EPYC).", "r²SCAN single point (71 atoms, 210 k-points, spin-polarised): 22 min on 32 vCPUs (Intel Xeon).", "Together these used 20 vCPU-hours.", "Its runs, timed or not, include those on the perfect crystal, but not any shared ones behind its element's energy."]}}